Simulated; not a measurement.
{"material": "Ca₂N on CdS(0001)", "family": "metallic compounds on III–V and II–VI semiconductors", "design": {"semiconductor": "CdS", "face": "(0001)", "contact": "Ca2N"}, "name": "Ca₂N on CdS(0001)", "semiconductor": "CdS", "semiconductor_face": "(0001)", "contact": "Ca2N", "contact_structure": "relaxed from COD 2200084", "contact_space_group": "R-3m", "spin": "none, so any magnetic order is left out", "terminating_element": null, "segregated_element": null, "method": "Periodic cells of alternating semiconductor and contact, each with two interfaces and its own orientation of the contact, which takes the strain. The learned potential PET-MAD chose each cell's endings and arrangement. Our DFT code then relaxed all but the semiconductor's middle in r²SCAN (PAW, 480 eV). A barrier joins r²SCAN's Fermi level to the bulk's HSE06 band edges through the electrostatic potential in that middle, with spin–orbit coupling in the valence edge. It is the named face's, and the interface energy is the mean of that face's and the opposite one's. The interface energy is against the bulk semiconductor and the strained contact, whose strain energy is the learned potential's, at the chemical potentials given, and against the pure element for any added atoms. A relaxation has settled once its forces are under 0.12 eV/Å and the next step promises under 0.03 eV, or once they are under 0.35 eV/Å and two steps have gained under 0.03 eV.", "check_against_measurements": {"summary": "This method failed its comparison with measurements on such contacts. Against 47 published barriers of cleanly laid contacts on III–V crystals, nearly all pure metals and two on an antimony-covered face, it was 0.30 eV off (root mean square), and 0.19 eV too low on average. The difference between two contacts on one crystal was 0.22 eV off, which is worse than the 0.17 eV of predicting none, though the difference between two semiconductors under one metal did beat that. These compounds, the ordered alloys and interface energies are unchecked. So these values are this method's, and aren't known to be a real contact's.", "properties": {}}, "notes": ["on this polar face the barrier is rough, as the potential's slope in the semiconductor's middle is followed in a straight line to the face", "every interface is clean and at 0 K; the search lets the outer 3 to 4 Å of each crystal mix, which for a reactive metal can take up most or all of the contact, as that may be only 11 Å thick", "the search is short and can miss the lowest arrangement, and the barriers have no image lowering or band bending", "the k-mesh is shifted to leave out the zone's centre, so states at a band's very edge aren't sampled; a negative barrier means that the Fermi level lies in the band, and its size is rough", "VASP supplied the band edges' small steps from the k-mesh to the true extrema, and the spin–orbit shift", "the search could add or remove outer atoms, so the element that meets the contact needn't be the one that usually ends this face", "the comparison with measurements above has no II–VI crystal; in a separate one, electron barriers on ZnS, ZnTe and CdTe were nearly 0.4 eV too low"], "caution": "Some of these results are doubtful; see the notes after them.", "electron_barrier_eV": -0.22, "hole_barrier_eV": 2.38, "hse06_band_gap_eV": 2.16, "interface_energy_J_per_m2": -2.66, "values_are": "means over the cells", "cells_without_a_result": 0, "barrier_standard_error_eV": 0.14, "barrier_standard_error_is": "from the 0.14 eV by which such a contact's cells usually scatter", "chemical_potentials_against_the_elements_eV": {"Cd": -0.81, "S": -0.81, "Ca": -0.67, "N": -1.35}, "cells": [{"contact_face": "(0001)", "contact_strains_percent": [0.6, 0.6], "area_angstrom2": 45.2, "formula": "Ca22Cd21N8S26", "electron_barrier_eV": -0.22, "hole_barrier_eV": 2.38, "interface_energy_J_per_m2": -2.66, "rough_electron_barrier_at_the_opposite_face_eV": -0.78, "depth_of_the_deepest_atom_whose_bonding_differs_from_the_bulks_angstrom": 7.6, "k_mesh": [4, 4, 1], "largest_force_eV_per_angstrom": 0.11, "relaxation_settled": true, "thickest_mixed_layer_angstrom": 4.8, "contact_atoms": 30, "contact_atoms_over_3.6_angstrom_from_the_semiconductors": 17, "structure_from_the_learned_potential": {"lattice_angstrom": [[0.0, 7.223, 0.0], [-6.256, -3.612, 0.0], [-3.098, 0.5, 40.449]], "species": ["Ca", "Ca", "Ca", "Ca", "N", "N", "N", "N", "Ca", "Ca", "Ca", "Ca", "S", "S", "S", "S", "Cd", "Cd", "Cd", "Ca", "S", "S", "S", "Cd", "Cd", "Cd", "S", "S", "S", "Cd", "Cd", "Cd", "S", "S", "S", "Cd", "Cd", "Cd", "S", "S", "S", "Cd", "Cd", "Cd", "S", "S", "S", "Cd", "Cd", "Cd", "Cd", "Cd", "S", "S", "S", "Cd", "Ca", "Ca", "S", "S", "S", "Ca", "Ca", "Ca", "S", "Ca", "Ca", "Ca", "Ca", "N", "N", "N", "N", "Ca", "Ca", "Ca", "Ca"], "cartesian_positions_angstrom": [[-3.135, 2.999, -17.197], [-0.015, 1.199, -17.197], [-3.133, -0.603, -17.197], [-0.01, 4.81, -17.196], [-4.179, 4.809, -16.048], [-4.178, 1.2, -16.037], [-1.049, 3.0, -16.037], [-1.054, 6.614, -16.037], [-2.097, 4.794, -14.73], [-5.205, -0.602, -14.73], [-5.232, 3.016, -14.729], [-2.093, 1.199, -14.693], [-0.005, 4.815, -12.666], [-3.066, -0.712, -12.656], [-3.258, 3.003, -12.652], [-6.198, -2.3, -12.651], [-0.97, -0.536, -11.319], [-4.155, 1.097, -11.321], [-1.144, 3.04, -11.321], [-4.172, 4.814, -10.877], [-4.19, -0.042, -8.998], [-6.216, 3.617, -8.996], [-2.113, 3.643, -8.995], [-2.042, -1.168, -7.983], [-4.165, 2.346, -7.983], [-0.061, 2.425, -7.982], [-6.256, -1.204, -5.5], [-2.085, 6.019, -5.5], [-4.17, 2.408, -5.5], [-4.17, 0.0, -4.666], [0.0, 0.0, -4.666], [-2.085, 3.612, -4.666], [-4.17, 0.0, -2.112], [0.0, 0.0, -2.112], [-2.085, 3.612, -2.112], [-6.256, -1.204, -1.277], [-2.085, 6.019, -1.277], [-4.17, 2.408, -1.277], [-6.256, -1.204, 1.277], [-2.085, 6.019, 1.277], [-4.17, 2.408, 1.277], [-4.17, 0.0, 2.112], [0.0, 0.0, 2.112], [-2.085, 3.612, 2.112], [-4.17, 0.0, 4.666], [0.0, 0.0, 4.666], [-2.085, 3.612, 4.666], [-6.256, -1.204, 5.5], [-2.085, 6.019, 5.5], [-4.17, 2.408, 5.5], [-2.038, 2.814, 7.85], [-0.662, 0.433, 7.799], [-2.119, 5.28, 8.047], [-4.829, 2.75, 8.045], [-5.557, -0.801, 8.066], [-3.349, 0.453, 8.694], [-6.322, 1.258, 9.884], [-4.184, 4.713, 9.891], [-4.1, 0.024, 11.218], [-2.019, 3.75, 11.586], [-6.049, 3.553, 11.726], [-2.117, -1.052, 12.93], [-6.155, -1.122, 12.937], [-3.928, 2.252, 12.972], [-4.167, -0.073, 14.644], [-5.212, 1.704, 16.677], [-2.068, 3.538, 16.709], [-5.161, -1.861, 16.674], [-2.087, -0.026, 16.669], [-6.249, -0.07, 17.95], [-3.117, 1.746, 17.955], [-6.243, 3.546, 17.951], [-3.106, 5.348, 17.946], [-4.167, 3.543, 19.158], [-1.028, 5.364, 19.155], [-4.154, -0.067, 19.174], [-1.018, 1.732, 19.161]]}, "structure_relaxed_in_r2scan": {"lattice_angstrom": [[0.0, 7.223, 0.0], [-6.256, -3.612, 0.0], [-3.112, 0.508, 40.539]], "species": ["Ca", "Ca", "Ca", "Ca", "N", "N", "N", "N", "Ca", "Ca", "Ca", "Ca", "S", "S", "S", "S", "Cd", "Cd", "Cd", "Ca", "S", "S", "S", "Cd", "Cd", "Cd", "S", "S", "S", "Cd", "Cd", "Cd", "S", "S", "S", "Cd", "Cd", "Cd", "S", "S", "S", "Cd", "Cd", "Cd", "S", "S", "S", "Cd", "Cd", "Cd", "Cd", "Cd", "S", "S", "S", "Cd", "Ca", "Ca", "S", "S", "S", "Ca", "Ca", "Ca", "S", "Ca", "Ca", "Ca", "Ca", "N", "N", "N", "N", "Ca", "Ca", "Ca", "Ca"], "cartesian_positions_angstrom": [[-3.141, 3.002, -17.232], [-0.022, 1.204, -17.23], [-3.134, -0.595, -17.231], [-0.013, 4.82, -17.23], [-4.182, 4.819, -16.084], [-4.18, 1.211, -16.061], [-1.054, 3.012, -16.07], [-1.056, 6.625, -16.06], [-2.102, 4.803, -14.773], [-5.21, -0.591, -14.774], [-5.234, 3.026, -14.767], [-2.097, 1.207, -14.722], [-0.021, 4.822, -12.717], [-3.093, -0.724, -12.688], [-3.264, 3.019, -12.674], [-6.19, -2.283, -12.691], [-0.984, -0.509, -11.378], [-4.167, 1.1, -11.366], [-1.149, 3.049, -11.342], [-4.187, 4.816, -10.898], [-4.206, -0.047, -9.039], [-6.216, 3.611, -9.05], [-2.127, 3.66, -9.011], [-2.061, -1.15, -8.015], [-4.178, 2.353, -8.017], [-0.074, 2.421, -8.017], [-6.256, -1.204, -5.5], [-2.085, 6.019, -5.5], [-4.17, 2.408, -5.5], [-4.17, 0.0, -4.666], [0.0, 0.0, -4.666], [-2.085, 3.612, -4.666], [-4.17, 0.0, -2.112], [0.0, 0.0, -2.112], [-2.085, 3.612, -2.112], [-6.256, -1.204, -1.277], [-2.085, 6.019, -1.277], [-4.17, 2.408, -1.277], [-6.256, -1.204, 1.277], [-2.085, 6.019, 1.277], [-4.17, 2.408, 1.277], [-4.17, 0.0, 2.112], [0.0, 0.0, 2.112], [-2.085, 3.612, 2.112], [-4.17, 0.0, 4.666], [0.0, 0.0, 4.666], [-2.085, 3.612, 4.666], [-6.256, -1.204, 5.5], [-2.085, 6.019, 5.5], [-4.17, 2.408, 5.5], [-1.925, 2.803, 8.377], [-0.679, 0.444, 7.583], [-2.119, 5.356, 8.116], [-4.794, 2.809, 8.011], [-5.521, -0.714, 8.136], [-3.305, 0.522, 8.847], [-6.276, 1.355, 9.906], [-4.21, 4.743, 9.886], [-4.116, 0.02, 11.319], [-2.003, 3.782, 11.608], [-6.053, 3.571, 11.682], [-2.11, -1.017, 12.979], [-6.146, -1.142, 12.958], [-3.946, 2.285, 13.017], [-4.199, -0.036, 14.701], [-5.212, 1.72, 16.762], [-2.09, 3.544, 16.805], [-5.193, -1.847, 16.737], [-2.122, -0.021, 16.751], [-6.267, -0.061, 18.024], [-3.131, 1.762, 18.039], [-6.26, 3.555, 18.022], [-3.125, 5.356, 18.011], [-4.183, 3.562, 19.238], [-1.046, 5.371, 19.232], [-4.174, -0.06, 19.243], [-1.034, 1.745, 19.243]]}}], "notes_on_the_results": {"notes": ["in cell 1 the two interfaces together are rich in the semiconductor's anions, as the search could choose among a face's endings and add atoms; a real contact with fewer to draw on could have another barrier", "the chemical potentials given are in the middle of the range that the two crystals allow; the search could add or remove atoms at those, as if from a reservoir, and the interface energy includes what that gained; had the two crystals been their only source, with pure elements left over, the same cells would give about −1.2 J/m², or less if those elements reacted in turn", "at electron barriers under 0.18 eV the Fermi level is inside r²SCAN's own conduction band, whose electrons may hold the barrier up", "in its cell the two crystals have mixed, so the interface isn't abrupt: the barrier there is that of the mixed layer found, and not of the contact's own crystal and face, and the interface energy includes the heat of that reaction, as far as this thin cell and short search let it go", "the calculated gap is 0.2 to 0.4 eV narrower than the measured one"]}, "run_times": ["structure search with the learned potential PET-MAD (77 atoms): 449 s on 16 vCPUs (AMD EPYC).", "r²SCAN relaxation in our DFT code (77 atoms): 148 s on 16 vCPUs (AMD EPYC).", "r²SCAN single point in our DFT code (77 atoms): 127 s on 16 vCPUs (AMD EPYC)."]}